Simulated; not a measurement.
{"material": "Zr₂Si on AlAs(001)", "family": "metallic compounds on III–V and II–VI semiconductors", "design": {"semiconductor": "AlAs", "face": "(001)", "contact": "Zr2Si"}, "name": "Zr₂Si on AlAs(001)", "semiconductor": "AlAs", "semiconductor_face": "(001)", "contact": "Zr2Si", "contact_structure": "relaxed from COD 2310931", "contact_space_group": "I4/mcm", "spin": "none, so any magnetic order is left out", "terminating_element": null, "segregated_element": null, "method": "Periodic cells of alternating semiconductor and contact, each with two interfaces and its own orientation of the contact, which takes the strain. The learned potential PET-MAD chose each cell's endings and arrangement. Our DFT code then relaxed all but the semiconductor's middle in r²SCAN (PAW, 480 eV). A barrier joins r²SCAN's Fermi level to the bulk's HSE06 band edges through the electrostatic potential in that middle, with spin–orbit coupling in the valence edge. It and the interface energy are means of the cell's two interfaces. The interface energy is against the bulk semiconductor and the strained contact, whose strain energy is the learned potential's, at the chemical potentials given, which are in the middle of any range that is left free, and against the pure element for any added atoms. That with no reservoir has each cell at the potentials that favour it least, of those that the two crystals allow. A relaxation has settled once its forces are under 0.12 eV/Å and the next step promises under 0.03 eV, or once they are under 0.35 eV/Å and two steps have gained under 0.03 eV.", "check_against_measurements": {"summary": "This method failed its comparison with measurements on such contacts. Against 47 published barriers of cleanly laid contacts on III–V crystals, nearly all pure metals and two on an antimony-covered face, it was 0.30 eV off (root mean square), and 0.19 eV too low on average. The difference between two contacts on one crystal was 0.22 eV off, which is worse than the 0.17 eV of predicting none, though the difference between two semiconductors under one metal did beat that. These compounds, the ordered alloys and interface energies are unchecked. So these values are this method's, and aren't known to be a real contact's.", "properties": {}}, "notes": ["arsenic's chemical potential is against its layers as r²SCAN relaxed them, which lie much further apart than in grey arsenic", "every interface is clean and at 0 K; the search lets the outer 3 to 4 Å of each crystal mix, which for a reactive metal can take up most or all of the contact, as that may be only 11 Å thick", "the search is short and can miss the lowest arrangement, and the barriers have no image lowering or band bending", "the k-mesh is shifted to leave out the zone's centre, so states at a band's very edge aren't sampled; a negative barrier means that the Fermi level lies in the band, and its size is rough", "VASP supplied the band edges' small steps from the k-mesh to the true extrema, and the spin–orbit shift"], "caution": "Some of these results are doubtful; see the notes after them.", "electron_barrier_eV": 0.76, "hole_barrier_eV": 1.23, "hse06_band_gap_eV": 1.99, "interface_energy_J_per_m2": 0.45, "interface_energy_with_no_reservoir_J_per_m2": 1.44, "values_are": "means over the cells", "cells_without_a_result": 0, "barrier_standard_error_eV": 0.08, "barrier_standard_error_is": "from the 0.14 eV by which such a contact's cells usually scatter", "chemical_potentials_against_the_elements_eV": {"Al": -0.63, "As": -0.63, "Zr": -0.63, "Si": -1.25}, "cells": [{"contact_face": "(100)", "contact_strains_percent": [6.1, 1.0], "area_angstrom2": 112.8, "formula": "Al56As65Si24Zr62", "electron_barrier_eV": 0.63, "hole_barrier_eV": 1.36, "interface_energy_J_per_m2": 0.52, "rough_electron_barriers_at_the_semiconductors_upper_and_lower_faces_from_the_field_in_its_middle_eV": [0.77, 0.5], "k_mesh": [4, 2, 1], "largest_force_eV_per_angstrom": 0.089, "relaxation_settled": true, "thickest_mixed_layer_angstrom": 1.2, "contact_atoms": 86, "contact_atoms_over_3.6_angstrom_from_the_semiconductors": 60, "structure_from_the_learned_potential": {"lattice_angstrom": [[4.014, 8.028, 0.0], [-12.041, 4.014, 0.0], [1.167, -3.647, 40.062]], "species": ["Zr", "Zr", "Zr", "Zr", "Zr", "Zr", "Si", "Si", "Si", "Si", "Si", "Si", "Zr", "Zr", "Zr", "Zr", "Zr", "Zr", "Zr", "Zr", "Zr", "Zr", "Zr", "Zr", "As", "As", "As", "As", "As", "As", "As", "As", "Zr", "Al", "Al", "Al", "Al", "Al", "Al", "Al", "As", "As", "As", "As", "As", "As", "As", "Al", "Al", "Al", "Al", "Al", "Al", "Al", "As", "As", "As", "As", "As", "As", "As", "Al", "Al", "Al", "Al", "Al", "Al", "Al", "As", "As", "As", "As", "As", "As", "As", "Al", "Al", "Al", "Al", "Al", "Al", "Al", "As", "As", "As", "As", "As", "As", "As", "Al", "Al", "Al", "Al", "Al", "Al", "Al", "As", "As", "As", "As", "As", "As", "As", "Al", "Al", "Al", "Al", "Al", "Al", "Al", "As", "As", "As", "As", "As", "As", "As", "Al", "Al", "Al", "Al", "Al", "Al", "Al", "As", "As", "As", "As", "As", "As", "As", "Al", "Al", "Al", "Al", "Al", "Al", "Al", "Zr", "As", "As", "As", "As", "As", "As", "As", "As", "Zr", "Zr", "Zr", "Zr", "Zr", "Zr", "Zr", "Zr", "Zr", "Zr", "Zr", "Zr", "Si", "Si", "Si", "Si", "Si", "Si", "Zr", "Zr", "Zr", "Zr", "Zr", "Zr", "Zr", "Zr", "Zr", "Zr", "Zr", "Zr", "Si", "Si", "Si", "Si", "Si", "Si", "Zr", "Zr", "Zr", "Zr", "Zr", "Zr", "Zr", "Zr", "Zr", "Zr", "Zr", "Zr", "Si", "Si", "Si", "Si", "Si", "Si", "Zr", "Zr", "Zr", "Zr", "Zr", "Zr"], "cartesian_positions_angstrom": [[-5.624, 8.59, -16.219], [-7.306, 3.424, -16.215], [-1.963, 4.823, -16.198], [-4.202, 1.973, -16.196], [-8.662, 10.106, -16.191], [1.101, 3.253, -16.179], [-3.85, 6.7, -15.191], [-1.042, 7.473, -15.183], [-9.14, 5.34, -15.165], [1.592, 8.044, -15.172], [0.218, 0.666, -15.135], [-6.405, 5.988, -15.134], [-5.981, 10.802, -14.251], [-1.541, 2.689, -14.215], [-2.963, 9.19, -14.233], [0.596, 5.475, -14.179], [-4.534, 4.159, -14.059], [-8.227, 7.858, -14.05], [-7.556, 4.37, -13.132], [-2.225, 6.143, -13.049], [3.089, 7.188, -12.984], [-5.364, 7.438, -12.963], [0.128, 8.799, -12.936], [-10.643, 6.007, -12.856], [2.067, 4.622, -12.159], [-5.718, 2.542, -12.188], [-7.022, 9.532, -12.056], [-4.453, 9.974, -11.988], [-1.256, 1.529, -11.779], [-8.006, 6.238, -11.411], [-0.175, 6.612, -11.393], [-4.169, 5.579, -11.361], [-0.197, 3.872, -10.889], [1.948, 6.15, -10.106], [-10.072, 6.106, -10.005], [-2.218, 6.103, -9.937], [-5.883, 9.971, -9.922], [-6.079, 5.966, -9.916], [-5.228, 2.047, -9.825], [-2.632, 1.902, -9.743], [-10.023, 4.026, -8.628], [1.928, 4.121, -8.588], [-2.034, 8.097, -8.554], [-1.95, 4.04, -8.57], [-5.986, 7.998, -8.52], [-6.036, 3.982, -8.512], [2.019, 7.972, -8.443], [-8.044, 8.043, -7.139], [-12.001, 3.994, -7.118], [-8.05, 3.988, -7.116], [-4.029, 4.041, -7.108], [-0.024, 7.978, -7.092], [-3.998, 8.058, -7.076], [0.017, 4.021, -7.054], [0.008, 1.985, -5.698], [-0.015, 6.011, -5.652], [-8.039, 6.024, -5.727], [-8.025, 10.024, -5.697], [-4.008, 2.005, -5.716], [-3.996, 6.035, -5.688], [-4.022, 10.046, -5.671], [-6.021, 10.034, -4.257], [-10.034, 6.021, -4.257], [-6.021, 2.007, -4.257], [-6.021, 6.021, -4.257], [2.007, 6.021, -4.257], [-2.007, 2.007, -4.257], [-2.007, 6.021, -4.257], [-10.034, 4.014, -2.838], [2.007, 4.014, -2.838], [-6.021, 4.014, -2.838], [-6.021, 8.028, -2.838], [2.007, 8.028, -2.838], [-2.007, 4.014, -2.838], [-2.007, 8.028, -2.838], [-4.014, 8.028, -1.419], [-8.028, 4.014, -1.419], [0.0, 8.028, -1.419], [-4.014, 4.014, -1.419], [-8.028, 8.028, -1.419], [0.0, 0.0, -1.419], [0.0, 4.014, -1.419], [-4.014, 10.034, 0.0], [-8.028, 6.021, 0.0], [-4.014, 2.007, 0.0], [-4.014, 6.021, 0.0], [-8.028, 10.034, 0.0], [0.0, 2.007, 0.0], [0.0, 6.021, 0.0], [-2.007, 6.021, 1.419], [-6.021, 2.007, 1.419], [2.007, 6.021, 1.419], [-2.007, 2.007, 1.419], [-6.021, 6.021, 1.419], [-6.021, 10.034, 1.419], [-10.034, 6.021, 1.419], [-2.007, 8.028, 2.838], [-6.021, 4.014, 2.838], [2.007, 8.028, 2.838], [-2.007, 4.014, 2.838], [-6.021, 8.028, 2.838], [-10.034, 4.014, 2.838], [2.007, 4.014, 2.838], [0.0, 4.014, 4.257], [0.0, 8.028, 4.257], [-8.028, 8.028, 4.257], [0.0, 0.0, 4.257], [-4.014, 4.014, 4.257], [-4.014, 8.028, 4.257], [-8.028, 4.014, 4.257], [-0.04, 6.014, 5.665], [-4.01, 2.017, 5.721], [-7.991, 10.029, 5.692], [0.086, 2.006, 5.661], [-4.002, 6.033, 5.734], [-4.047, 10.018, 5.66], [-8.073, 6.027, 5.698], [1.989, 5.985, 7.016], [-1.899, 1.999, 7.03], [-6.066, 6.104, 7.075], [-2.074, 9.978, 7.076], [-5.991, 10.033, 7.153], [-1.981, 6.11, 7.169], [-10.038, 5.978, 7.206], [-6.336, 4.029, 8.373], [1.993, 8.0, 8.361], [-1.911, 4.011, 8.499], [-9.946, 8.055, 8.539], [-5.982, 8.033, 8.606], [-10.125, 3.953, 8.695], [-1.92, 8.091, 8.7], [-4.294, 3.661, 9.451], [-8.243, 11.317, 9.844], [0.131, 4.487, 9.882], [0.228, 8.717, 9.93], [-3.967, 7.864, 10.036], [-7.971, 8.446, 10.07], [-8.112, 4.034, 10.099], [-2.483, 3.05, 11.207], [-3.877, 5.45, 11.312], [0.693, 6.452, 11.309], [-8.163, 6.226, 11.393], [-0.92, 0.979, 11.62], [-3.985, 9.838, 11.738], [-5.092, 2.375, 12.119], [-6.556, 9.097, 12.143], [0.056, 3.707, 12.222], [-8.477, 10.797, 12.859], [-1.654, 5.775, 12.872], [-10.343, 5.574, 12.87], [-7.039, 4.273, 12.922], [0.583, 8.461, 12.953], [-4.818, 7.213, 12.991], [-7.862, 7.535, 14.042], [-4.028, 3.915, 14.1], [-2.42, 9.012, 14.113], [1.235, 5.16, 14.149], [-5.43, 10.532, 14.157], [-1.139, 2.257, 14.204], [-5.972, 5.736, 15.057], [-11.358, 4.289, 15.1], [-8.648, 5.023, 15.08], [-0.594, 7.095, 15.112], [-3.209, 6.462, 15.112], [2.094, 7.69, 15.157], [-10.461, 6.936, 16.13], [-6.8, 3.141, 16.142], [-8.173, 9.76, 16.152], [-5.086, 8.31, 16.148], [-3.73, 1.64, 16.168], [-1.447, 4.503, 16.171], [-2.119, 7.841, 17.365], [-0.792, 1.124, 17.365], [-7.497, 6.476, 17.328], [-4.411, 4.976, 17.329], [0.938, 6.296, 17.37], [-9.772, 3.606, 17.34], [-3.942, 9.737, 18.369], [-2.602, 3.058, 18.379], [-9.307, 8.375, 18.37], [-6.62, 9.055, 18.388], [-5.272, 2.393, 18.393], [0.082, 3.711, 18.399], [-7.097, 4.298, 19.391], [-1.738, 5.633, 19.401], [-8.43, 10.974, 19.396], [-4.81, 7.143, 19.392], [0.549, 8.497, 19.401], [-10.161, 5.796, 19.395], [-5.479, 10.492, 20.613], [-4.146, 3.812, 20.611], [1.223, 5.146, 20.614], [-7.767, 7.634, 20.61], [-2.41, 8.982, 20.613], [-1.067, 2.298, 20.618], [-11.297, 4.386, 21.62], [-5.97, 5.719, 21.614], [-0.586, 7.063, 21.618], [2.094, 7.742, 21.635], [-8.625, 5.045, 21.643], [-3.283, 6.393, 21.639], [-10.423, 6.976, 22.651], [-5.103, 8.308, 22.656], [-3.748, 1.614, 22.648], [-8.149, 9.834, 22.652], [-6.822, 3.128, 22.675], [-1.468, 4.488, 22.657]]}, "structure_relaxed_in_r2scan": {"lattice_angstrom": [[4.014, 8.028, 0.0], [-12.041, 4.014, 0.0], [1.163, -3.666, 39.997]], "species": ["Zr", "Zr", "Zr", "Zr", "Zr", "Zr", "Si", "Si", "Si", "Si", "Si", "Si", "Zr", "Zr", "Zr", "Zr", "Zr", "Zr", "Zr", "Zr", "Zr", "Zr", "Zr", "Zr", "As", "As", "As", "As", "As", "As", "As", "As", "Zr", "Al", "Al", "Al", "Al", "Al", "Al", "Al", "As", "As", "As", "As", "As", "As", "As", "Al", "Al", "Al", "Al", "Al", "Al", "Al", "As", "As", "As", "As", "As", "As", "As", "Al", "Al", "Al", "Al", "Al", "Al", "Al", "As", "As", "As", "As", "As", "As", "As", "Al", "Al", "Al", "Al", "Al", "Al", "Al", "As", "As", "As", "As", "As", "As", "As", "Al", "Al", "Al", "Al", "Al", "Al", "Al", "As", "As", "As", "As", "As", "As", "As", "Al", "Al", "Al", "Al", "Al", "Al", "Al", "As", "As", "As", "As", "As", "As", "As", "Al", "Al", "Al", "Al", "Al", "Al", "Al", "As", "As", "As", "As", "As", "As", "As", "Al", "Al", "Al", "Al", "Al", "Al", "Al", "Zr", "As", "As", "As", "As", "As", "As", "As", "As", "Zr", "Zr", "Zr", "Zr", "Zr", "Zr", "Zr", "Zr", "Zr", "Zr", "Zr", "Zr", "Si", "Si", "Si", "Si", "Si", "Si", "Zr", "Zr", "Zr", "Zr", "Zr", "Zr", "Zr", "Zr", "Zr", "Zr", "Zr", "Zr", "Si", "Si", "Si", "Si", "Si", "Si", "Zr", "Zr", "Zr", "Zr", "Zr", "Zr", "Zr", "Zr", "Zr", "Zr", "Zr", "Zr", "Si", "Si", "Si", "Si", "Si", "Si", "Zr", "Zr", "Zr", "Zr", "Zr", "Zr"], "cartesian_positions_angstrom": [[-5.594, 8.616, -16.162], [-7.294, 3.433, -16.169], [-1.966, 4.81, -16.16], [-4.212, 1.964, -16.157], [-8.674, 10.09, -16.136], [1.118, 3.254, -16.146], [-3.844, 6.69, -15.165], [-1.027, 7.462, -15.167], [-9.091, 5.371, -15.143], [1.616, 8.053, -15.162], [0.192, 0.657, -15.116], [-6.405, 6.01, -15.117], [-5.966, 10.845, -14.204], [-1.541, 2.704, -14.2], [-2.944, 9.196, -14.209], [0.653, 5.495, -14.169], [-4.548, 4.169, -14.029], [-8.23, 7.836, -13.992], [-7.532, 4.377, -13.101], [-2.17, 6.071, -13.045], [3.101, 7.175, -12.938], [-5.312, 7.456, -12.958], [0.138, 8.784, -12.941], [-10.664, 5.945, -12.866], [2.033, 4.578, -12.147], [-5.674, 2.541, -12.166], [-7.039, 9.488, -12.079], [-4.405, 9.974, -12.003], [-1.287, 1.517, -11.767], [-8.068, 6.222, -11.38], [-0.122, 6.621, -11.403], [-4.176, 5.543, -11.373], [-0.253, 3.9, -10.958], [2.006, 6.175, -10.133], [-10.1, 6.128, -9.962], [-2.221, 6.109, -9.982], [-5.886, 9.973, -9.973], [-6.09, 5.959, -9.935], [-5.235, 2.047, -9.817], [-2.631, 1.914, -9.72], [-10.036, 4.018, -8.627], [1.956, 4.153, -8.558], [-2.044, 8.081, -8.554], [-1.954, 4.057, -8.562], [-6.001, 8.002, -8.528], [-6.037, 3.989, -8.498], [2.007, 7.977, -8.426], [-8.036, 8.043, -7.131], [-12.011, 3.999, -7.115], [-8.057, 3.992, -7.12], [-4.027, 4.048, -7.108], [-0.032, 7.978, -7.093], [-4.012, 8.052, -7.088], [0.021, 4.031, -7.067], [0.009, 1.997, -5.691], [-0.015, 6.012, -5.642], [-8.039, 6.021, -5.712], [-8.021, 10.029, -5.683], [-4.013, 2.008, -5.705], [-4.0, 6.038, -5.677], [-4.024, 10.044, -5.667], [-6.021, 10.034, -4.257], [-10.034, 6.021, -4.257], [-6.021, 2.007, -4.257], [-6.021, 6.021, -4.257], [2.007, 6.021, -4.257], [-2.007, 2.007, -4.257], [-2.007, 6.021, -4.257], [-10.034, 4.014, -2.838], [2.007, 4.014, -2.838], [-6.021, 4.014, -2.838], [-6.021, 8.028, -2.838], [2.007, 8.028, -2.838], [-2.007, 4.014, -2.838], [-2.007, 8.028, -2.838], [-4.014, 8.028, -1.419], [-8.028, 4.014, -1.419], [0.0, 8.028, -1.419], [-4.014, 4.014, -1.419], [-8.028, 8.028, -1.419], [0.0, 0.0, -1.419], [0.0, 4.014, -1.419], [-4.014, 10.034, 0.0], [-8.028, 6.021, 0.0], [-4.014, 2.007, 0.0], [-4.014, 6.021, 0.0], [-8.028, 10.034, 0.0], [0.0, 2.007, 0.0], [0.0, 6.021, 0.0], [-2.007, 6.021, 1.419], [-6.021, 2.007, 1.419], [2.007, 6.021, 1.419], [-2.007, 2.007, 1.419], [-6.021, 6.021, 1.419], [-6.021, 10.034, 1.419], [-10.034, 6.021, 1.419], [-2.007, 8.028, 2.838], [-6.021, 4.014, 2.838], [2.007, 8.028, 2.838], [-2.007, 4.014, 2.838], [-6.021, 8.028, 2.838], [-10.034, 4.014, 2.838], [2.007, 4.014, 2.838], [0.0, 4.014, 4.257], [0.0, 8.028, 4.257], [-8.028, 8.028, 4.257], [0.0, 0.0, 4.257], [-4.014, 4.014, 4.257], [-4.014, 8.028, 4.257], [-8.028, 4.014, 4.257], [-0.043, 6.017, 5.656], [-4.011, 2.018, 5.706], [-7.999, 10.031, 5.676], [0.076, 2.008, 5.658], [-3.996, 6.036, 5.726], [-4.04, 10.021, 5.647], [-8.072, 6.032, 5.684], [1.983, 5.985, 7.021], [-1.914, 2.016, 7.047], [-6.063, 6.116, 7.079], [-2.066, 9.983, 7.083], [-5.994, 10.032, 7.143], [-1.977, 6.115, 7.187], [-10.037, 5.985, 7.208], [-6.362, 4.038, 8.351], [1.984, 8.008, 8.354], [-1.929, 4.03, 8.504], [-9.956, 8.058, 8.542], [-5.988, 8.055, 8.596], [-10.119, 3.955, 8.666], [-1.918, 8.104, 8.7], [-4.358, 3.637, 9.504], [-8.23, 11.337, 9.825], [0.12, 4.494, 9.895], [0.223, 8.741, 9.944], [-3.976, 7.924, 10.06], [-7.979, 8.474, 10.065], [-8.128, 4.003, 10.114], [-2.455, 3.052, 11.192], [-3.866, 5.473, 11.311], [0.704, 6.409, 11.388], [-8.167, 6.206, 11.37], [-0.893, 0.991, 11.63], [-3.94, 9.845, 11.816], [-5.077, 2.393, 12.08], [-6.64, 9.042, 12.135], [0.103, 3.647, 12.229], [-8.475, 10.816, 12.857], [-1.664, 5.713, 12.867], [-10.307, 5.581, 12.886], [-7.02, 4.265, 12.91], [0.597, 8.503, 12.95], [-4.824, 7.228, 12.974], [-7.851, 7.541, 14.068], [-4.049, 3.884, 14.102], [-2.4, 9.009, 14.088], [1.254, 5.162, 14.131], [-5.449, 10.507, 14.103], [-1.136, 2.254, 14.208], [-5.97, 5.718, 15.057], [-11.357, 4.29, 15.103], [-8.627, 5.008, 15.085], [-0.583, 7.078, 15.099], [-3.23, 6.451, 15.112], [2.094, 7.696, 15.157], [-10.446, 6.942, 16.117], [-6.805, 3.124, 16.114], [-8.167, 9.75, 16.128], [-5.087, 8.323, 16.12], [-3.74, 1.633, 16.14], [-1.451, 4.497, 16.149], [-2.127, 7.81, 17.344], [-0.798, 1.105, 17.351], [-7.493, 6.448, 17.316], [-4.407, 4.989, 17.324], [0.945, 6.305, 17.348], [-9.768, 3.617, 17.328], [-3.943, 9.729, 18.348], [-2.604, 3.05, 18.36], [-9.304, 8.369, 18.355], [-6.618, 9.049, 18.368], [-5.272, 2.385, 18.374], [0.08, 3.703, 18.376], [-7.094, 4.306, 19.373], [-1.741, 5.643, 19.377], [-8.426, 10.982, 19.376], [-4.807, 7.125, 19.373], [0.548, 8.471, 19.373], [-10.157, 5.771, 19.371], [-5.483, 10.463, 20.598], [-4.142, 3.785, 20.599], [1.217, 5.118, 20.598], [-7.759, 7.642, 20.591], [-2.408, 8.988, 20.591], [-1.062, 2.308, 20.6], [-11.295, 4.377, 21.605], [-5.97, 5.714, 21.605], [-0.587, 7.055, 21.598], [2.083, 7.73, 21.612], [-8.62, 5.033, 21.615], [-3.279, 6.39, 21.62], [-10.415, 6.981, 22.616], [-5.082, 8.316, 22.646], [-3.749, 1.628, 22.615], [-8.156, 9.811, 22.625], [-6.813, 3.111, 22.631], [-1.482, 4.454, 22.633]]}}, {"contact_face": "(110)", "contact_strains_percent": [5.8, 2.3], "area_angstrom2": 80.6, "formula": "Al39As45Si12Zr36", "electron_barrier_eV": 0.84, "hole_barrier_eV": 1.15, "interface_energy_J_per_m2": 0.58, "rough_electron_barriers_at_the_semiconductors_upper_and_lower_faces_from_the_field_in_its_middle_eV": [0.74, 0.94], "depth_of_the_deepest_atom_whose_bonding_differs_from_the_bulks_angstrom": 4.3, "k_mesh": [6, 2, 1], "largest_force_eV_per_angstrom": 0.067, "relaxation_settled": true, "thickest_mixed_layer_angstrom": 1.9, "contact_atoms": 48, "contact_atoms_over_3.6_angstrom_from_the_semiconductors": 27, "structure_from_the_learned_potential": {"lattice_angstrom": [[4.014, 4.014, 0.0], [-12.041, 8.028, 0.0], [-5.07, 3.471, 35.917]], "species": ["Zr", "Zr", "Zr", "Zr", "Zr", "Zr", "Zr", "Zr", "Zr", "As", "Zr", "Zr", "Zr", "As", "As", "As", "As", "Al", "Al", "Zr", "Al", "Al", "Al", "As", "As", "As", "As", "As", "Al", "Al", "Al", "Al", "Al", "As", "As", "As", "As", "As", "Al", "Al", "Al", "Al", "Al", "As", "As", "As", "As", "As", "Al", "Al", "Al", "Al", "Al", "As", "As", "As", "As", "As", "Al", "Al", "Al", "Al", "Al", "As", "As", "As", "As", "As", "Al", "Al", "Al", "Al", "Al", "As", "As", "As", "As", "As", "Al", "Al", "Al", "Al", "Al", "As", "As", "As", "As", "As", "Al", "Al", "Al", "Al", "Zr", "As", "As", "As", "Zr", "As", "As", "Zr", "Zr", "Zr", "Zr", "Zr", "Zr", "Zr", "Zr", "Zr", "Si", "Si", "Si", "Si", "Si", "Si", "Zr", "Zr", "Zr", "Zr", "Zr", "Zr", "Zr", "Zr", "Zr", "Zr", "Zr", "Zr", "Si", "Si", "Si", "Si", "Si", "Si"], "cartesian_positions_angstrom": [[0.088, 2.754, -15.086], [-6.66, 9.441, -15.049], [-5.323, 4.04, -14.922], [-4.505, 7.276, -13.701], [-2.049, 4.881, -13.679], [3.074, 3.564, -13.586], [-7.536, 6.218, -13.599], [-9.741, 8.608, -13.518], [1.01, 5.953, -13.536], [-4.432, 4.902, -12.317], [0.106, 2.694, -12.181], [-6.652, 9.679, -12.139], [-2.242, 7.144, -11.416], [-11.503, 8.147, -11.365], [-8.251, 7.622, -11.321], [-0.478, 5.183, -11.303], [-4.334, 8.653, -11.322], [2.096, 4.807, -11.025], [-2.437, 3.537, -10.989], [-5.923, 6.318, -10.51], [-9.642, 9.778, -10.352], [-5.793, 10.193, -9.57], [-3.347, 5.996, -9.005], [2.039, 3.828, -8.765], [-5.991, 4.15, -8.653], [-2.201, 3.865, -8.522], [-5.995, 8.052, -8.382], [-9.922, 8.222, -8.347], [-0.008, 3.944, -7.302], [3.989, 4.057, -7.177], [-3.969, 8.115, -7.07], [-4.131, 3.859, -7.051], [-7.96, 8.107, -6.956], [-0.028, 2.032, -5.73], [-8.01, 6.051, -5.627], [-8.019, 10.137, -5.646], [-0.023, 5.879, -5.7], [-3.996, 5.991, -5.729], [-6.021, 10.034, -4.257], [-2.007, 6.021, -4.257], [-6.021, 6.021, -4.257], [-10.034, 10.034, -4.257], [-2.007, 2.007, -4.257], [-10.034, 8.028, -2.838], [-2.007, 8.028, -2.838], [-6.021, 8.028, -2.838], [2.007, 4.014, -2.838], [-2.007, 4.014, -2.838], [-4.014, 8.028, -1.419], [0.0, 4.014, -1.419], [-4.014, 4.014, -1.419], [-8.028, 8.028, -1.419], [4.014, 4.014, -1.419], [-8.028, 6.021, 0.0], [0.0, 6.021, 0.0], [-4.014, 6.021, 0.0], [-8.028, 10.034, 0.0], [0.0, 2.007, 0.0], [-2.007, 6.021, 1.419], [2.007, 2.007, 1.419], [-2.007, 2.007, 1.419], [-6.021, 6.021, 1.419], [-6.021, 10.034, 1.419], [-2.007, 8.028, 2.838], [2.007, 4.014, 2.838], [-2.007, 4.014, 2.838], [-6.021, 8.028, 2.838], [-10.034, 8.028, 2.838], [0.0, 4.014, 4.257], [-8.028, 8.028, 4.257], [4.014, 4.014, 4.257], [-4.014, 4.014, 4.257], [-4.014, 8.028, 4.257], [-0.071, 6.043, 5.732], [-8.049, 10.032, 5.65], [-0.025, 2.019, 5.669], [-3.989, 5.99, 5.74], [-7.923, 6.015, 5.659], [-5.969, 9.997, 6.917], [1.983, 2.018, 7.05], [-2.041, 2.139, 7.061], [-5.972, 5.855, 7.203], [-2.047, 6.073, 7.279], [-5.807, 8.044, 8.307], [1.919, 4.093, 8.372], [-10.104, 7.953, 8.374], [-2.018, 4.013, 8.7], [-2.178, 7.972, 8.899], [-7.906, 8.118, 9.411], [3.884, 4.085, 9.727], [0.105, 4.06, 9.989], [-4.027, 3.864, 10.165], [-4.601, 8.06, 10.742], [-8.011, 9.978, 10.98], [-7.331, 6.528, 11.162], [0.463, 1.967, 11.144], [-9.932, 7.696, 11.587], [0.362, 5.769, 11.821], [-3.918, 5.773, 11.802], [-7.083, 8.542, 13.159], [-9.587, 10.575, 13.183], [-1.86, 7.138, 13.118], [-2.655, 3.972, 13.224], [-0.754, 1.424, 13.355], [-8.168, 5.548, 13.447], [-4.934, 6.291, 14.46], [0.256, 4.832, 14.578], [-10.344, 7.591, 14.644], [-8.321, 9.555, 15.454], [-2.871, 8.233, 15.428], [-1.709, 2.836, 15.494], [0.902, 2.172, 15.456], [-5.736, 8.905, 15.533], [-4.323, 3.568, 15.395], [2.924, 4.154, 16.275], [-7.643, 6.896, 16.285], [-2.313, 5.559, 16.177], [-0.146, 3.395, 17.758], [-6.81, 10.102, 17.788], [-5.392, 4.767, 17.753], [-9.926, 9.029, 17.738], [-4.507, 7.714, 17.718], [-3.284, 2.332, 17.765], [2.988, 4.189, 19.267], [-7.679, 6.91, 19.262], [-2.338, 5.55, 19.229], [0.958, 2.157, 20.018], [-5.595, 8.924, 20.03], [-4.344, 3.539, 20.081], [-1.702, 2.87, 20.071], [-8.375, 9.548, 20.037], [-2.989, 8.248, 20.037]]}, "structure_relaxed_in_r2scan": {"lattice_angstrom": [[4.014, 4.014, 0.0], [-12.041, 8.028, 0.0], [-5.103, 3.437, 35.858]], "species": ["Zr", "Zr", "Zr", "Zr", "Zr", "Zr", "Zr", "Zr", "Zr", "As", "Zr", "Zr", "Zr", "As", "As", "As", "As", "Al", "Al", "Zr", "Al", "Al", "Al", "As", "As", "As", "As", "As", "Al", "Al", "Al", "Al", "Al", "As", "As", "As", "As", "As", "Al", "Al", "Al", "Al", "Al", "As", "As", "As", "As", "As", "Al", "Al", "Al", "Al", "Al", "As", "As", "As", "As", "As", "Al", "Al", "Al", "Al", "Al", "As", "As", "As", "As", "As", "Al", "Al", "Al", "Al", "Al", "As", "As", "As", "As", "As", "Al", "Al", "Al", "Al", "Al", "As", "As", "As", "As", "As", "Al", "Al", "Al", "Al", "Zr", "As", "As", "As", "Zr", "As", "As", "Zr", "Zr", "Zr", "Zr", "Zr", "Zr", "Zr", "Zr", "Zr", "Si", "Si", "Si", "Si", "Si", "Si", "Zr", "Zr", "Zr", "Zr", "Zr", "Zr", "Zr", "Zr", "Zr", "Zr", "Zr", "Zr", "Si", "Si", "Si", "Si", "Si", "Si"], "cartesian_positions_angstrom": [[0.087, 2.78, -15.03], [-6.65, 9.462, -15.027], [-5.326, 4.064, -14.902], [-4.47, 7.34, -13.712], [-2.08, 4.907, -13.677], [3.103, 3.619, -13.572], [-7.5, 6.246, -13.598], [-9.695, 8.64, -13.484], [1.029, 5.976, -13.513], [-4.533, 5.014, -12.347], [0.134, 2.739, -12.141], [-6.668, 9.685, -12.184], [-2.248, 7.169, -11.467], [-11.486, 8.198, -11.362], [-8.248, 7.583, -11.297], [-0.482, 5.232, -11.286], [-4.343, 8.666, -11.333], [2.132, 4.823, -10.994], [-2.433, 3.588, -10.978], [-5.95, 6.366, -10.478], [-9.512, 9.789, -10.4], [-5.975, 10.108, -9.548], [-3.333, 6.021, -9.034], [2.03, 3.803, -8.76], [-5.99, 4.161, -8.658], [-2.194, 3.897, -8.514], [-5.98, 8.028, -8.306], [-9.924, 8.198, -8.393], [-0.009, 3.95, -7.291], [4.003, 4.055, -7.187], [-3.946, 8.102, -7.041], [-4.131, 3.867, -7.066], [-7.992, 8.073, -6.951], [-0.027, 2.024, -5.726], [-8.013, 6.039, -5.604], [-8.019, 10.128, -5.65], [-0.019, 5.89, -5.695], [-3.997, 5.979, -5.702], [-6.021, 10.034, -4.257], [-2.007, 6.021, -4.257], [-6.021, 6.021, -4.257], [-10.034, 10.034, -4.257], [-2.007, 2.007, -4.257], [-10.034, 8.028, -2.838], [-2.007, 8.028, -2.838], [-6.021, 8.028, -2.838], [2.007, 4.014, -2.838], [-2.007, 4.014, -2.838], [-4.014, 8.028, -1.419], [0.0, 4.014, -1.419], [-4.014, 4.014, -1.419], [-8.028, 8.028, -1.419], [4.014, 4.014, -1.419], [-8.028, 6.021, 0.0], [0.0, 6.021, 0.0], [-4.014, 6.021, 0.0], [-8.028, 10.034, 0.0], [0.0, 2.007, 0.0], [-2.007, 6.021, 1.419], [2.007, 2.007, 1.419], [-2.007, 2.007, 1.419], [-6.021, 6.021, 1.419], [-6.021, 10.034, 1.419], [-2.007, 8.028, 2.838], [2.007, 4.014, 2.838], [-2.007, 4.014, 2.838], [-6.021, 8.028, 2.838], [-10.034, 8.028, 2.838], [0.0, 4.014, 4.257], [-8.028, 8.028, 4.257], [4.014, 4.014, 4.257], [-4.014, 4.014, 4.257], [-4.014, 8.028, 4.257], [-0.063, 6.045, 5.726], [-8.051, 10.032, 5.64], [-0.022, 2.02, 5.662], [-3.976, 5.994, 5.735], [-7.904, 6.012, 5.652], [-5.962, 9.999, 6.898], [1.983, 2.018, 7.054], [-2.03, 2.13, 7.069], [-5.955, 5.857, 7.218], [-2.031, 6.078, 7.287], [-5.805, 8.052, 8.295], [1.923, 4.094, 8.372], [-10.09, 7.939, 8.361], [-1.997, 4.013, 8.696], [-2.118, 7.976, 8.911], [-7.897, 8.134, 9.422], [3.895, 4.054, 9.708], [0.114, 4.031, 10.01], [-3.965, 3.851, 10.208], [-4.57, 8.102, 10.734], [-8.069, 9.983, 11.009], [-7.236, 6.548, 11.165], [0.515, 1.912, 11.124], [-9.901, 7.56, 11.574], [0.466, 5.716, 11.86], [-3.915, 5.818, 11.798], [-7.082, 8.529, 13.162], [-9.592, 10.585, 13.19], [-1.872, 7.103, 13.143], [-2.73, 3.998, 13.244], [-0.844, 1.525, 13.283], [-8.183, 5.539, 13.414], [-4.966, 6.299, 14.508], [0.2, 4.836, 14.591], [-10.378, 7.578, 14.612], [-8.332, 9.544, 15.449], [-2.897, 8.234, 15.444], [-1.749, 2.835, 15.505], [0.852, 2.175, 15.423], [-5.759, 8.915, 15.514], [-4.376, 3.574, 15.423], [2.905, 4.153, 16.238], [-7.687, 6.891, 16.296], [-2.355, 5.548, 16.198], [-0.14, 3.381, 17.729], [-6.802, 10.102, 17.77], [-5.414, 4.773, 17.736], [-9.991, 9.014, 17.695], [-4.574, 7.711, 17.7], [-3.334, 2.324, 17.738], [2.965, 4.188, 19.192], [-7.701, 6.903, 19.206], [-2.367, 5.552, 19.195], [0.953, 2.151, 19.97], [-5.618, 8.908, 20.008], [-4.359, 3.548, 20.051], [-1.725, 2.859, 20.022], [-8.434, 9.539, 19.972], [-3.025, 8.246, 20.0]]}}, {"contact_face": "(001)", "contact_strains_percent": [-4.3, -4.3], "area_angstrom2": 80.6, "formula": "Al40As45Si16Zr40", "electron_barrier_eV": 0.8, "hole_barrier_eV": 1.19, "interface_energy_J_per_m2": 0.26, "k_mesh": [4, 4, 1], "largest_force_eV_per_angstrom": 0.116, "relaxation_settled": true, "thickest_mixed_layer_angstrom": 0.0, "contact_atoms": 56, "contact_atoms_over_3.6_angstrom_from_the_semiconductors": 38, "structure_from_the_learned_potential": {"lattice_angstrom": [[4.014, 8.028, 0.0], [-8.028, 4.014, 0.0], [2.004, -2.006, 37.673]], "species": ["Zr", "Zr", "Zr", "Zr", "Zr", "Zr", "Zr", "Zr", "Si", "Si", "Si", "Si", "Zr", "Zr", "Zr", "Zr", "Zr", "Zr", "Zr", "Zr", "As", "As", "As", "As", "As", "Al", "Al", "Al", "Al", "Al", "As", "As", "As", "As", "As", "Al", "Al", "Al", "Al", "Al", "As", "As", "As", "As", "As", "Al", "Al", "Al", "Al", "Al", "As", "As", "As", "As", "As", "Al", "Al", "Al", "Al", "Al", "As", "As", "As", "As", "As", "Al", "Al", "Al", "Al", "Al", "As", "As", "As", "As", "As", "Al", "Al", "Al", "Al", "Al", "As", "As", "As", "As", "As", "Al", "Al", "Al", "Al", "Al", "As", "As", "As", "As", "As", "Al", "Al", "Al", "Al", "Al", "As", "As", "As", "As", "As", "Zr", "Zr", "Zr", "Zr", "Zr", "Zr", "Zr", "Zr", "Si", "Si", "Si", "Si", "Zr", "Zr", "Zr", "Zr", "Zr", "Zr", "Zr", "Zr", "Si", "Si", "Si", "Si", "Zr", "Zr", "Zr", "Zr", "Zr", "Zr", "Zr", "Zr", "Si", "Si", "Si", "Si"], "cartesian_positions_angstrom": [[1.796, 7.645, -16.109], [-1.795, 4.393, -16.107], [-1.627, 7.814, -16.088], [1.628, 4.227, -16.09], [0.378, 1.746, -16.074], [-4.39, 2.267, -16.077], [-3.749, 10.406, -16.075], [-4.278, 5.646, -16.074], [0.0, 6.022, -14.848], [-4.015, 8.027, -14.688], [-2.008, 2.004, -14.688], [-6.021, 4.011, -14.639], [-3.664, 3.749, -13.343], [-0.347, 0.261, -13.339], [-0.403, 3.763, -13.324], [0.399, 8.276, -13.324], [-2.287, 6.449, -13.287], [-5.738, 6.361, -13.286], [2.285, 5.592, -13.287], [-2.292, 9.689, -13.282], [-0.0, 6.019, -11.583], [0.136, 2.035, -11.336], [-0.136, 10.005, -11.334], [-3.971, 5.731, -11.306], [-4.058, 10.33, -11.303], [-2.006, 2.004, -10.029], [1.91, 6.042, -9.961], [-1.908, 5.995, -9.96], [-5.96, 6.004, -9.865], [-2.069, 10.048, -9.864], [1.977, 8.054, -8.558], [-1.979, 3.984, -8.559], [2.023, 4.041, -8.534], [-2.024, 7.998, -8.534], [-6.022, 4.013, -8.462], [0.011, 4.002, -7.105], [-0.013, 8.04, -7.105], [3.984, 8.029, -7.096], [-3.985, 4.012, -7.097], [-4.014, 8.027, -7.09], [0.004, 10.035, -5.682], [-4.012, 6.019, -5.684], [-4.016, 10.035, -5.684], [-0.004, 2.005, -5.682], [0.0, 6.02, -5.698], [2.007, 6.021, -4.257], [-2.007, 2.007, -4.257], [-2.007, 6.021, -4.257], [-2.007, 10.034, -4.257], [-6.021, 6.021, -4.257], [2.007, 8.028, -2.838], [-2.007, 4.014, -2.838], [-2.007, 8.028, -2.838], [-6.021, 4.014, -2.838], [2.007, 4.014, -2.838], [-4.014, 8.028, -1.419], [4.014, 8.028, -1.419], [0.0, 4.014, -1.419], [0.0, 8.028, -1.419], [-4.014, 4.014, -1.419], [-4.014, 10.034, 0.0], [0.0, 2.007, 0.0], [0.0, 6.021, 0.0], [-4.014, 2.007, 0.0], [-4.014, 6.021, 0.0], [-2.007, 6.021, 1.419], [-2.007, 10.034, 1.419], [-6.021, 6.021, 1.419], [2.007, 6.021, 1.419], [-2.007, 2.007, 1.419], [-2.007, 8.028, 2.838], [-6.021, 4.014, 2.838], [2.007, 4.014, 2.838], [2.007, 8.028, 2.838], [-2.007, 4.014, 2.838], [0.0, 4.014, 4.257], [0.0, 8.028, 4.257], [-4.014, 4.014, 4.257], [-4.014, 8.028, 4.257], [0.0, 0.0, 4.257], [0.002, 6.022, 5.683], [-4.014, 2.007, 5.698], [-4.016, 6.018, 5.684], [-4.014, 10.038, 5.682], [0.002, 2.002, 5.682], [-2.007, 6.021, 7.088], [2.01, 6.051, 7.096], [-6.023, 5.99, 7.097], [-2.019, 10.024, 7.105], [-1.994, 2.02, 7.104], [-6.02, 8.028, 8.461], [-1.977, 8.011, 8.53], [-2.034, 4.031, 8.532], [2.037, 8.057, 8.557], [-6.049, 3.985, 8.561], [0.016, 4.082, 9.861], [-4.027, 7.966, 9.861], [0.025, 8.129, 9.956], [-4.035, 3.917, 9.958], [-0.002, 0.003, 10.031], [0.293, 6.07, 11.3], [-4.302, 5.977, 11.302], [-0.03, 2.148, 11.328], [-3.986, 9.896, 11.329], [-4.009, 2.006, 11.579], [-0.343, 4.301, 13.273], [-3.671, 7.744, 13.276], [-3.592, 4.29, 13.282], [-0.427, 7.753, 13.284], [-2.256, 10.439, 13.313], [-1.756, 1.607, 13.318], [2.271, 6.376, 13.33], [-6.284, 5.674, 13.332], [2.006, 4.017, 14.626], [-2.008, 6.022, 14.677], [-8.027, 4.016, 14.681], [-4.014, 2.009, 14.843], [-4.386, 6.288, 16.068], [0.372, 5.756, 16.069], [0.261, 2.385, 16.071], [-4.276, 9.659, 16.071], [-1.795, 8.408, 16.085], [-2.22, 3.635, 16.086], [1.625, 8.239, 16.102], [-5.64, 3.804, 16.104], [-0.001, 10.035, 17.43], [-6.021, 8.028, 17.47], [4.012, 8.028, 17.462], [-2.008, 6.021, 17.459], [-2.377, 10.293, 18.826], [-0.371, 4.272, 18.84], [-0.259, 7.657, 18.828], [-6.279, 5.65, 18.842], [-3.758, 4.384, 18.828], [2.261, 6.391, 18.842], [-1.638, 1.75, 18.828], [-3.644, 7.77, 18.841], [-4.015, 12.041, 20.206], [-2.009, 6.02, 20.21], [-0.003, 10.034, 20.199], [2.004, 4.013, 20.238]]}, "structure_relaxed_in_r2scan": {"lattice_angstrom": [[4.014, 8.028, 0.0], [-8.028, 4.014, 0.0], [2.006, -2.005, 37.59]], "species": ["Zr", "Zr", "Zr", "Zr", "Zr", "Zr", "Zr", "Zr", "Si", "Si", "Si", "Si", "Zr", "Zr", "Zr", "Zr", "Zr", "Zr", "Zr", "Zr", "As", "As", "As", "As", "As", "Al", "Al", "Al", "Al", "Al", "As", "As", "As", "As", "As", "Al", "Al", "Al", "Al", "Al", "As", "As", "As", "As", "As", "Al", "Al", "Al", "Al", "Al", "As", "As", "As", "As", "As", "Al", "Al", "Al", "Al", "Al", "As", "As", "As", "As", "As", "Al", "Al", "Al", "Al", "Al", "As", "As", "As", "As", "As", "Al", "Al", "Al", "Al", "Al", "As", "As", "As", "As", "As", "Al", "Al", "Al", "Al", "Al", "As", "As", "As", "As", "As", "Al", "Al", "Al", "Al", "Al", "As", "As", "As", "As", "As", "Zr", "Zr", "Zr", "Zr", "Zr", "Zr", "Zr", "Zr", "Si", "Si", "Si", "Si", "Zr", "Zr", "Zr", "Zr", "Zr", "Zr", "Zr", "Zr", "Si", "Si", "Si", "Si", "Zr", "Zr", "Zr", "Zr", "Zr", "Zr", "Zr", "Zr", "Si", "Si", "Si", "Si"], "cartesian_positions_angstrom": [[1.788, 7.651, -16.083], [-1.788, 4.388, -16.083], [-1.636, 7.801, -16.074], [1.637, 4.239, -16.075], [0.387, 1.748, -16.028], [-4.4, 2.264, -16.027], [-3.758, 10.419, -16.033], [-4.27, 5.635, -16.034], [0.0, 6.02, -14.856], [-4.014, 8.027, -14.691], [-2.007, 2.006, -14.687], [-6.02, 4.013, -14.619], [-3.659, 3.733, -13.35], [-0.354, 0.278, -13.351], [-0.363, 3.738, -13.34], [0.364, 8.301, -13.34], [-2.303, 6.407, -13.328], [-5.724, 6.383, -13.342], [2.303, 5.634, -13.328], [-2.304, 9.671, -13.342], [-0.0, 6.019, -11.576], [0.137, 2.031, -11.318], [-0.137, 10.008, -11.318], [-3.978, 5.774, -11.31], [-4.049, 10.281, -11.309], [-2.007, 2.006, -10.012], [1.93, 6.044, -9.972], [-1.93, 5.996, -9.971], [-5.954, 5.989, -9.865], [-2.073, 10.065, -9.865], [1.978, 8.047, -8.545], [-1.978, 3.992, -8.545], [2.023, 4.037, -8.536], [-2.023, 8.002, -8.536], [-6.021, 4.013, -8.44], [0.015, 4.002, -7.11], [-0.015, 8.038, -7.11], [3.981, 8.028, -7.093], [-3.982, 4.012, -7.093], [-4.014, 8.027, -7.099], [0.004, 10.033, -5.673], [-4.012, 6.021, -5.676], [-4.016, 10.033, -5.676], [-0.004, 2.007, -5.673], [0.0, 6.02, -5.689], [2.007, 6.021, -4.257], [-2.007, 2.007, -4.257], [-2.007, 6.021, -4.257], [-2.007, 10.034, -4.257], [-6.021, 6.021, -4.257], [2.007, 8.028, -2.838], [-2.007, 4.014, -2.838], [-2.007, 8.028, -2.838], [-6.021, 4.014, -2.838], [2.007, 4.014, -2.838], [-4.014, 8.028, -1.419], [4.014, 8.028, -1.419], [0.0, 4.014, -1.419], [0.0, 8.028, -1.419], [-4.014, 4.014, -1.419], [-4.014, 10.034, 0.0], [0.0, 2.007, 0.0], [0.0, 6.021, 0.0], [-4.014, 2.007, 0.0], [-4.014, 6.021, 0.0], [-2.007, 6.021, 1.419], [-2.007, 10.034, 1.419], [-6.021, 6.021, 1.419], [2.007, 6.021, 1.419], [-2.007, 2.007, 1.419], [-2.007, 8.028, 2.838], [-6.021, 4.014, 2.838], [2.007, 4.014, 2.838], [2.007, 8.028, 2.838], [-2.007, 4.014, 2.838], [0.0, 4.014, 4.257], [0.0, 8.028, 4.257], [-4.014, 4.014, 4.257], [-4.014, 8.028, 4.257], [0.0, 0.0, 4.257], [-0.001, 6.023, 5.676], [-4.014, 2.007, 5.689], [-4.013, 6.019, 5.676], [-4.013, 10.038, 5.674], [-0.001, 2.003, 5.674], [-2.007, 6.021, 7.1], [2.008, 6.053, 7.094], [-6.022, 5.988, 7.094], [-2.018, 10.019, 7.111], [-1.996, 2.023, 7.111], [-6.021, 8.028, 8.443], [-1.983, 8.012, 8.537], [-2.031, 4.03, 8.537], [2.027, 8.057, 8.547], [-6.042, 3.985, 8.547], [0.031, 4.081, 9.868], [-4.045, 7.963, 9.868], [0.023, 8.105, 9.973], [-4.038, 3.938, 9.973], [-0.0, 0.001, 10.013], [0.248, 6.058, 11.314], [-4.26, 5.986, 11.313], [-0.027, 2.144, 11.322], [-3.989, 9.899, 11.322], [-4.015, 2.008, 11.579], [-0.364, 4.313, 13.347], [-3.652, 7.732, 13.347], [-3.63, 4.31, 13.335], [-0.389, 7.734, 13.333], [-2.282, 10.4, 13.345], [-1.734, 1.645, 13.346], [2.285, 6.377, 13.356], [-6.302, 5.668, 13.356], [2.006, 4.016, 14.625], [-2.008, 6.022, 14.697], [-8.029, 4.015, 14.695], [-4.015, 2.008, 14.864], [-4.4, 6.279, 16.043], [0.384, 5.765, 16.043], [0.257, 2.395, 16.037], [-4.273, 9.65, 16.037], [-1.782, 8.398, 16.085], [-2.234, 3.646, 16.084], [1.631, 8.248, 16.094], [-5.647, 3.796, 16.093], [-0.001, 10.036, 17.435], [-6.022, 8.029, 17.455], [4.013, 8.029, 17.452], [-2.008, 6.022, 17.453], [-2.386, 10.274, 18.809], [-0.382, 4.253, 18.797], [-0.239, 7.648, 18.807], [-6.26, 5.643, 18.795], [-3.777, 4.396, 18.808], [2.245, 6.401, 18.795], [-1.63, 1.77, 18.809], [-3.634, 7.791, 18.796], [-4.014, 12.043, 20.153], [-2.008, 6.022, 20.152], [-0.001, 10.036, 20.15], [2.006, 4.015, 20.169]]}}], "notes_on_the_results": {"notes": ["in cells 1, 2 and 3 the two interfaces together are rich in the semiconductor's anions, as the search could choose among a face's endings and add atoms; a real contact with fewer to draw on could have another barrier", "in 1 of its 3 cells the two crystals have mixed, so the interface isn't abrupt: the barrier there is that of the mixed layer found, and not of the contact's own crystal and face, and the interface energy includes the heat of that reaction, as far as this thin cell and short search let it go", "the search could add or remove atoms at the chemical potentials given, as if from a reservoir, and the interface energy includes what that gained; had the two crystals been their only source, with pure elements left over, the same cells would give 1.44 J/m², or less if those elements reacted in turn"]}, "run_times": ["structure search with the learned potential PET-MAD, 3 runs (132 to 207 atoms): 407 to 629 s each on 16 vCPUs (AMD EPYC, Intel Xeon).", "r²SCAN relaxation in our DFT code (207 atoms): 130 s on 60 vCPUs (AMD EPYC).", "r²SCAN single point in our DFT code (207 atoms): 737 s on 60 vCPUs (AMD EPYC).", "r²SCAN relaxation in our DFT code, 2 runs (132 to 141 atoms): 110 to 238 s each on 16 vCPUs (AMD EPYC).", "r²SCAN single point in our DFT code, 2 runs (132 to 141 atoms): 135 to 173 s each on 16 vCPUs (AMD EPYC)."]}